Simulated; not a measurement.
{"formula": "RbTlSe", "space_group": "P2_1/m", "property": "effective masses", "method": {"name": "r²SCAN+rVV10 without spin–orbit coupling or phonons, as the bare bands' conductivity masses, averaged over each edge's carriers at 300 K", "program": "The DFT code and BoltzTraP2 26.3.1", "known_error": "In our tests against HSE06 with spin–orbit coupling, r²SCAN's mean masses were 8% off for the electrons of 12 semiconductors and 13% off for the holes of nine, which were mostly too light."}, "notes": ["A carrier's mass is the harmonic mean over directions.", "The distance to the next band is the least at one k-point, among the states within 0.1 eV of the edge.", "Spin–orbit coupling on its heavy atoms can change the masses markedly.", "Coordinates of k are in the reciprocal axes of the conventional cell.", "The remaining notes are on the crystal's structure and ground state.", "The gap in r²SCAN+rVV10 is typically 20 to 30% too narrow, by our tests.", "With spin–orbit coupling a gap in r²SCAN+rVV10 is usually too narrow, so it needn't be nearer the real one than the gap without."], "structure": {"cell": {"a": 6.682, "b": 4.588, "c": 7.858, "beta": 114.27}, "sites": [["Rb", "2e", 0.2047, 0.25, 0.3883], ["Tl", "2e", 0.2352, 0.25, 0.9262], ["Se", "2e", 0.6426, 0.25, 0.2641]], "relaxed_in": "r²SCAN+rVV10", "starting_structure": "a calculated one from the Open Quantum Materials Database"}, "values": {"electron_mass_mₑ": 0.37, "electron_masses_by_direction_mₑ": {"along b": 0.21, "at 8° from [10−1]": 0.37, "at 2° from [101]": 1.7}, "electron_density_of_states_mass_mₑ": 0.52, "effective_density_of_conduction_states_at_300_K_per_cm3": 9.3e+18, "conduction_bottom_at": "zone-boundary point k = (0.5, 0, −0.5)", "distance_to_the_next_conduction_band_eV": 0.86, "hole_mass_mₑ": 1.1, "hole_masses_by_direction_mₑ": {"along b": 0.74, "along a": 0.8, "normal to the ab plane": 8.2}, "hole_density_of_states_mass_mₑ": 2.3, "effective_density_of_valence_states_at_300_K_per_cm3": 8.7e+19, "valence_top_at": "near k = (0, 0.18, 0.5)", "distance_to_the_next_valence_band_eV": 0.88}, "ground_state": {"method": "r²SCAN+rVV10", "program": "dft", "energy_above_hull_meV_per_atom": 13, "magnetic_order": "none"}, "notes_on_the_results": {"notes": ["The remaining notes are on the crystal's structure and ground state.", "The crystal lies 13 meV per atom above another structure of this formula, one built by analogy in space group Pnma."]}, "run_times": {"this_property": ["r²SCAN+rVV10 single point with band energies, 2 runs (6 atoms, 48 k-points): 5 s (bands at 1 k-point) and 8 s (bands at 78 k-points) on 4 vCPUs (Intel Xeon).", "r²SCAN+rVV10 single point with band energies, 4 runs (6 atoms, 48 k-points): from 7 s (bands at 263 k-points) to 16 s (bands at 320 k-points) on 16 vCPUs (Intel Xeon), summing to 45 s.", "BoltzTraP2, band interpolation and Boltzmann transport (6 atoms, 2 bands, 592 irreducible k-points): 4 s on 4 vCPUs (Intel Xeon).", "Together these used 13 vCPU-minutes."]}}